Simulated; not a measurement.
{"material": "amorphous SiO₂/largely crystalline HfO₂ with an oxide layer of 50% Sr and 50% Ti", "family": "dipole layers between amorphous silica and largely crystalline hafnia", "design": {"dopant": "Sr", "codopant": "Ti", "share": 50}, "added_cations_1e14_per_cm2": {"Sr": 3.63, "Ti": 3.63}, "method": "Learned potentials made this structure. NEP89 quenched the two films, and PET-MAD relaxed them, and then, with every mass set to 25 u, melted the middle of the stack at 5000 K, held it at 3200 K for 4.5 ps, cooled it to 1400 K in 9 ps and then to 100 K, and relaxed it. r²SCAN at 500 eV (PAW, Γ point, dipole correction) then relaxed it for up to 12 steps, towards 0.12 eV/Å. Atoms tagged 0 stayed where the potentials put them, and those tagged 2 moved as one body. The undoped stacks' and crystalline oxides' values were calculated beforehand in the DFT code, with the same PAW files. A threshold shift is the vacuum step of a blank, which is the same stack with a layer of HfO₂, less this stack's.", "check_against_measurements": "This method missed its check: for six elements, differences between mean shifts were 0.32 V off, where 0.25 was allowed and predicting no change gives 0.44. That supports a large change's direction, and not its size. The other quantities are unchecked. Measured with Sr alone, in other stacks: the most negative of five caps of unknown dose (Kirsch et al., Applied Physics Letters, 2008), whose shifts were 0.25 to 0.6 V in size (Sivasubramani et al., VLSI Symposium 2007). Measured with Ti alone, in other stacks: about +0.25 V for 1 nm of its oxide (Maeng et al., Applied Physics Letters 96, 082905, 2010).", "limits": "There is no silicon channel, gate metal or fixed charge, and the layer was put at the interface by hand. The potentials have no explicit long-range electrostatics. PET-MAD's energies favour large dipoles more than r²SCAN's do, so it probably exaggerates differences between layers. The slab's free faces can set its gap. The melt's height is fixed by an assumed volume for each oxide, which the added thickness mostly repeats.", "note": "This is one small glass. Its step scatters from glass to glass by 0.6 to 1.2 V, depending on the layer, so only the mean of many is a prediction. A state's shares are as the DFT code divides it among the atoms, and another division would give other shares.", "zero_of_the_shifts": "The blank only adds HfO₂ to HfO₂, which should shift nothing, yet its vacuum step lies 0.26 ± 0.05 V from that of the stack with no layer, for an unknown cause. So the zero of these shifts is unsure by about that much, and those from the blank were mostly more negative than the measured ones.", "threshold_shift_of_all_cells_V": {"mean": -0.597, "standard_error": 0.075, "cells": 128, "mean_from_the_stack_with_no_layer": -0.332}, "r2SCAN": {"vacuum_step_hafnia_less_silica_eV": -1.947, "slab_gap_eV": 3.049, "highest_filled_state_shares": {"O": 0.94, "Si": 0.04, "Hf": 0.0, "Sr": 0.02, "Ti": 0.0}, "lowest_empty_state_shares": {"O": 0.19, "Si": 0.01, "Hf": 0.01, "Sr": 0.0, "Ti": 0.79}, "threshold_shift_V": 0.245, "largest_force_left_eV_per_angstrom": 0.12, "dopants": {"Sr": {"effective_coordination_number": 4.98, "oxygen_bond_angstrom": 2.518, "share_of_its_oxygens_on_Si": 0.61, "share_of_its_oxygens_on_Hf": 0.44}, "Ti": {"effective_coordination_number": 4.06, "oxygen_bond_angstrom": 1.848, "share_of_its_oxygens_on_Si": 0.53, "share_of_its_oxygens_on_Hf": 0.4}}, "Si_O_Si_bridges": 41, "oxygens_on_one_Si": 14, "O_O_bonds": 0}, "structure_from_the_learned_potentials": {"cell_angstrom": [10.5, 10.5, 29.0], "elements": "O O O O O Si Si Si Si O Si Si O O O O O O O O Si Si O O Si Si O O O O Si O O Si Si O O Si O O Si Si Si Si O Si O O O O O O Si Si O O O Si O O O O O Si O O O O O Si O O Hf O Hf Hf Hf Hf O O O O O O O O O O O Hf O O O O O O O O O O O O O O Hf Hf Hf O O O O O Hf Hf Hf O O O O O Hf Hf Hf Hf Hf Hf O Hf O Hf Hf O O O O O Hf Hf O O Hf O O O Sr O Ti Sr O O O O O O Sr Sr O Ti O O O O Ti Ti", "tags": "01101001111001001110010101100011110000111111101110000111000000000011100122111121112121122122212112121221121221212121121212212222112211112122211211111111111111111111", "positions_angstrom": [[1.5, 6.109, 8.608], [8.123, 4.031, 13.046], [0.177, 2.879, 13.027], [9.453, 1.032, 5.281], [9.552, 3.337, 15.276], [4.208, 8.184, 6.286], [9.647, 2.476, 6.076], [7.37, 0.033, 11.965], [10.421, 2.159, 14.451], [3.742, 9.96, 10.804], [8.026, 4.836, 9.492], [3.072, 6.487, 8.475], [7.533, 4.379, 7.978], [6.492, 9.736, 13.007], [8.498, 3.562, 5.663], [2.8, 2.696, 7.6], [2.167, 1.317, 9.883], [4.432, 5.436, 11.972], [5.056, 4.501, 14.577], [9.347, 2.106, 7.639], [7.524, 4.675, 6.391], [8.906, 4.612, 14.347], [7.769, 8.031, 7.72], [2.2, 0.834, 12.508], [6.704, 9.218, 7.75], [10.475, 6.645, 8.927], [6.329, 0.396, 10.712], [3.265, 4.152, 5.516], [8.193, 6.123, 6.007], [9.105, 8.671, 5.48], [2.264, 0.186, 11.059], [1.83, 4.686, 17.871], [9.424, 0.267, 9.701], [7.511, 3.031, 11.927], [9.963, 10.041, 5.793], [0.976, 9.902, 5.273], [5.645, 8.907, 6.565], [2.952, 1.328, 8.465], [5.871, 3.068, 12.091], [0.937, 9.721, 11.062], [6.15, 5.747, 14.907], [2.515, 0.808, 14.093], [9.91, 9.435, 10.53], [3.212, 6.49, 11.622], [9.61, 5.352, 9.35], [2.338, 2.895, 6.044], [3.44, 7.73, 12.61], [3.512, 6.786, 10.033], [2.765, 3.45, 12.216], [3.351, 7.867, 7.639], [0.69, 3.065, 5.912], [9.98, 10.101, 7.415], [4.397, 5.188, 6.154], [5.064, 10.327, 9.894], [5.788, 9.056, 9.134], [2.008, 6.621, 16.252], [5.934, 4.643, 5.951], [2.359, 10.478, 5.888], [3.961, 5.355, 7.723], [3.424, 9.337, 5.466], [2.252, 0.192, 7.52], [2.692, 1.472, 5.294], [4.458, 0.77, 8.729], [8.807, 7.499, 6.613], [10.143, 7.243, 7.476], [4.354, 6.725, 5.539], [8.643, 9.438, 11.595], [7.146, 5.974, 10.101], [8.001, 3.477, 10.444], [9.003, 0.622, 8.196], [7.481, 0.161, 7.767], [8.002, 1.504, 12.27], [3.995, 4.994, 23.298], [5.145, 3.243, 23.723], [8.302, 8.64, 19.581], [3.327, 5.121, 16.193], [0.801, 6.703, 18.024], [8.125, 1.489, 19.535], [10.395, 3.253, 23.727], [9.347, 3.145, 19.913], [4.049, 3.151, 19.716], [6.493, 1.664, 18.148], [2.703, 3.25, 23.674], [9.237, 2.005, 17.69], [5.465, 4.994, 21.909], [6.833, 3.301, 20.085], [4.136, 0.101, 19.17], [5.464, 8.496, 21.906], [10.391, 10.252, 23.722], [5.86, 10.09, 17.984], [7.95, 10.25, 23.672], [7.992, 8.5, 21.715], [5.466, 1.497, 21.904], [4.292, 5.157, 18.11], [2.7, 10.247, 23.669], [6.827, 4.963, 18.131], [1.813, 8.457, 18.12], [2.744, 1.502, 21.714], [9.51, 0.87, 14.881], [2.742, 8.501, 21.71], [5.011, 0.189, 16.233], [5.142, 10.246, 23.719], [5.14, 6.744, 23.721], [9.32, 10.389, 19.549], [5.623, 6.795, 18.374], [1.33, 10.252, 22.196], [2.732, 1.476, 19.612], [7.993, 4.998, 21.717], [10.391, 6.749, 23.723], [2.539, 9.803, 14.615], [7.948, 6.753, 23.672], [6.981, 8.348, 18.101], [6.584, 3.246, 22.197], [5.522, 3.409, 18.408], [1.334, 3.253, 22.198], [4.169, 6.844, 19.869], [9.716, 7.882, 18.405], [7.995, 1.502, 21.716], [4.276, 3.032, 16.765], [7.952, 3.25, 23.674], [2.967, 5.011, 19.659], [3.993, 8.495, 23.295], [9.243, 8.499, 23.3], [8.186, 4.887, 19.613], [6.58, 6.746, 22.198], [9.246, 4.999, 23.301], [2.699, 6.751, 23.665], [3.998, 1.496, 23.298], [1.509, 1.724, 18.072], [0.264, 3.297, 18.451], [6.581, 10.248, 22.197], [0.214, 8.501, 21.91], [9.795, 5.173, 18.383], [1.527, 3.345, 20.099], [1.519, 6.512, 19.926], [7.132, 6.71, 20.031], [9.247, 1.502, 23.301], [3.137, 8.719, 19.501], [0.216, 1.505, 21.91], [2.744, 4.996, 21.712], [1.328, 6.75, 22.194], [6.818, 10.234, 19.969], [7.683, 5.244, 15.261], [0.214, 5.0, 21.908], [4.86, 8.824, 14.46], [7.749, 10.393, 16.832], [4.419, 3.847, 12.829], [1.352, 7.624, 13.94], [4.536, 8.472, 17.957], [10.126, 7.926, 9.927], [10.193, 5.502, 13.93], [6.206, 6.873, 13.81], [3.937, 1.693, 14.143], [5.239, 6.358, 16.189], [6.227, 7.439, 11.506], [0.24, 10.219, 17.579], [1.414, 1.701, 14.94], [8.229, 1.416, 16.145], [1.739, 10.26, 20.116], [2.353, 4.584, 14.51], [6.796, 2.234, 15.348], [1.712, 5.912, 11.975], [5.052, 1.855, 15.585], [1.359, 4.339, 13.016]]}, "structure_after_r2SCAN": {"cell_angstrom": [10.5, 10.5, 29.0], "elements": "O O O O O Si Si Si Si O Si Si O O O O O O O O Si Si O O Si Si O O O O Si O O Si Si O O Si O O Si Si Si Si O Si O O O O O O Si Si O O O Si O O O O O Si O O O O O Si O O Hf O Hf Hf Hf Hf O O O O O O O O O O O Hf O O O O O O O O O O O O O O Hf Hf Hf O O O O O Hf Hf Hf O O O O O Hf Hf Hf Hf Hf Hf O Hf O Hf Hf O O O O O Hf Hf O O Hf O O O Sr O Ti Sr O O O O O O Sr Sr O Ti O O O O Ti Ti", "tags": "01101001111001001110010101100011110000111111101110000111000000000011100122111121112121122122212112121221121221212121121212212222112211112122211211111111111111111111", "positions_angstrom": [[1.5, 6.109, 8.608], [8.66, 3.935, 12.824], [0.676, 2.73, 12.79], [9.453, 1.032, 5.281], [10.034, 3.149, 15.044], [4.208, 8.184, 6.286], [9.647, 2.476, 6.076], [7.412, 0.029, 12.029], [10.936, 2.021, 14.213], [3.692, 9.832, 10.692], [8.132, 4.736, 9.46], [3.072, 6.487, 8.475], [7.533, 4.379, 7.978], [6.638, 9.962, 13.284], [8.498, 3.562, 5.663], [2.8, 2.696, 7.6], [2.171, 1.282, 9.9], [4.791, 5.449, 11.858], [5.724, 4.506, 14.355], [9.347, 2.106, 7.639], [7.524, 4.675, 6.391], [9.476, 4.446, 14.13], [7.769, 8.031, 7.72], [2.394, 0.596, 12.558], [6.704, 9.218, 7.75], [10.485, 6.64, 8.913], [6.254, 0.284, 10.843], [3.265, 4.152, 5.516], [8.193, 6.123, 6.007], [9.105, 8.671, 5.48], [2.277, 0.115, 11.041], [2.813, 4.409, 17.55], [9.409, 0.236, 9.699], [7.864, 2.956, 11.809], [9.963, 10.041, 5.793], [0.976, 9.902, 5.273], [5.645, 8.907, 6.565], [2.952, 1.328, 8.465], [6.252, 3.06, 12.061], [0.894, 9.729, 11.092], [6.827, 5.733, 14.621], [2.919, 0.675, 14.086], [9.884, 9.41, 10.53], [3.533, 6.457, 11.558], [9.669, 5.315, 9.285], [2.338, 2.895, 6.044], [3.74, 7.672, 12.585], [3.643, 6.784, 9.974], [3.218, 3.315, 11.863], [3.351, 7.867, 7.639], [0.69, 3.065, 5.912], [9.98, 10.101, 7.415], [4.397, 5.188, 6.154], [5.042, 10.292, 9.891], [5.811, 9.051, 9.13], [2.868, 6.364, 15.896], [5.934, 4.643, 5.951], [2.359, 10.478, 5.888], [3.961, 5.355, 7.723], [3.424, 9.337, 5.466], [2.252, 0.192, 7.52], [2.692, 1.472, 5.294], [4.458, 0.77, 8.729], [8.807, 7.499, 6.613], [10.143, 7.243, 7.476], [4.354, 6.725, 5.539], [8.562, 9.342, 11.54], [7.251, 5.78, 10.21], [8.245, 3.314, 10.283], [9.003, 0.622, 8.196], [7.481, 0.161, 7.767], [8.252, 1.41, 12.131], [5.075, 4.711, 22.982], [6.225, 2.96, 23.406], [9.325, 8.36, 19.246], [4.213, 4.866, 15.891], [1.778, 6.429, 17.732], [9.188, 1.203, 19.211], [11.475, 2.969, 23.41], [10.388, 2.85, 19.601], [5.091, 2.862, 19.362], [7.584, 1.397, 17.787], [3.783, 2.967, 23.357], [10.228, 1.688, 17.352], [6.546, 4.711, 21.593], [7.856, 3.013, 19.743], [5.175, -0.172, 18.936], [6.545, 8.213, 21.59], [11.472, 9.968, 23.405], [6.852, 9.807, 17.712], [9.03, 9.967, 23.356], [9.072, 8.216, 21.399], [6.546, 1.214, 21.588], [5.276, 4.856, 17.766], [3.781, 9.964, 23.353], [7.806, 4.688, 17.804], [2.806, 8.175, 17.824], [3.825, 1.219, 21.398], [10.121, 0.663, 14.536], [3.823, 8.218, 21.393], [5.746, -0.069, 16.104], [6.222, 9.963, 23.403], [6.22, 6.461, 23.405], [10.352, 10.092, 19.148], [6.598, 6.518, 18.076], [2.411, 9.969, 21.88], [3.768, 1.195, 19.303], [9.074, 4.715, 21.401], [11.471, 6.466, 23.406], [2.82, 9.737, 14.8], [9.029, 6.47, 23.356], [7.959, 8.056, 17.824], [7.664, 2.963, 21.881], [6.523, 3.118, 18.012], [2.414, 2.97, 21.882], [5.181, 6.534, 19.561], [10.691, 7.583, 18.031], [9.075, 1.219, 21.4], [5.222, 2.726, 16.423], [9.032, 2.967, 23.358], [3.982, 4.708, 19.334], [5.073, 8.212, 22.979], [10.324, 8.216, 22.984], [9.178, 4.594, 19.285], [7.66, 6.463, 21.881], [10.327, 4.716, 22.985], [3.779, 6.468, 23.349], [5.078, 1.213, 22.981], [2.534, 1.435, 17.771], [1.268, 2.99, 18.126], [7.662, 9.964, 21.88], [1.295, 8.218, 21.594], [10.796, 4.874, 18.081], [2.565, 3.065, 19.777], [2.541, 6.231, 19.625], [8.176, 6.416, 19.728], [10.327, 1.218, 22.985], [4.128, 8.441, 19.205], [1.297, 1.222, 21.594], [3.824, 4.713, 21.396], [2.409, 6.467, 21.878], [7.864, 9.969, 19.654], [8.331, 5.219, 15.003], [1.295, 4.717, 21.592], [5.166, 8.535, 14.574], [8.587, 10.034, 16.456], [4.764, 3.851, 12.69], [1.67, 7.441, 13.839], [5.519, 8.218, 17.689], [10.122, 7.897, 9.939], [10.816, 5.286, 13.81], [6.792, 6.898, 13.572], [4.38, 1.419, 13.998], [6.015, 6.291, 15.966], [6.532, 7.514, 11.33], [1.307, 9.992, 17.069], [1.912, 1.739, 14.869], [8.935, 1.152, 15.932], [2.776, 9.982, 19.818], [3.199, 4.287, 14.159], [7.523, 1.943, 15.054], [2.082, 5.796, 11.915], [5.788, 1.459, 15.206], [1.91, 4.138, 12.819]]}, "run_times": ["melt and quench of 2 cells with the learned potential PET-MAD, 64 runs (164 atoms): 2,207 to 5,026 s each on 4 vCPUs (AMD EPYC, Intel Xeon).", "r²SCAN relaxation, 128 runs (164 atoms): 118 to 1,129 s each on 16 vCPUs (AMD EPYC, Intel Xeon).", "HSE06 single point, 4 runs (164 atoms): 443 to 894 s each on 16 vCPUs (AMD EPYC, Intel Xeon)."]}